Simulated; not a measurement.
{"formula": "LaScZn2Al2", "space_group": "P-3m1", "property": "optical response and colour of a metal", "method": {"name": "r²SCAN", "program": "dft", "known_error": "In our tests on 21 metals, its reflectance near 633 nm missed the measured one by 4 percentage points in the median, but by 19 to 28 in copper, TiN and AuAl₂, and in an earlier test by 38 in VN."}, "notes": ["The spectrum is that of independent particles, without local fields or spin–orbit coupling. The free electrons' damping isn't calculated, but taken as 0.1 eV. The transitions between bands are smeared by 0.1 eV, and their lifetimes, which would smooth peaks and dips, are left out.", "A reflectance is a flat surface's at normal incidence, and the colour is that of its mirror reflection in daylight. They and ε are means over polarisations. The film is free-standing and has that mean ε, and the sunlight is AM1.5G. The sphere is far smaller than the wavelength, and a value for a range is a mean over photon energy.", "These are the figures of the magnetic order that is given, and can change much with that order. The plasma energy and colour can be far off if the moments are false. r²SCAN misplaces the f levels of La, so the transitions from or to them are unreliable.", "The lowest plasmon is taken as the first energy at which ε₁ rises through zero with an ε₂ under 2, or under 5 if that zero is sharp. The strongest peak of energy loss can lie far higher. Over 8 eV ε₁ often grazes zero, so the plasmon can be many eV wide, and another zero could have counted. Its energy hasn't been tested against measurement."], "caution": "The crystal's structure or ground state is in some doubt; see the notes after the results.", "values": {"unscreened_plasma_energy_of_free_electrons_eV": 3.85, "least_unscreened_plasma_energy_over_polarisations_eV": 2.39, "polarisation_of_plasmon_and_onset": "across c", "lowest_plasmon_eV": 13.09, "interband_onset_eV": null, "reflectance_percent": {"450 nm": 47, "550 nm": 52, "633 nm": 52, "650 nm": 52}, "permittivity_at_633_nm": {"ε1": 0.56, "ε2": 21}, "interband_ε2": {"0.5 eV": 25, "0.75 eV": 24, "1 eV": 24, "1.25 eV": 20, "1.5 eV": 20, "2 eV": 21, "3 eV": 14, "5 eV": 9.2}, "colour_CIELAB": {"L*": 77, "a*": -1, "b*": 4, "C*": 4}, "sunlight_absorbed_by_an_opaque_piece_percent": 46, "daylight_through_a_10_nm_film_percent": 26, "width_of_hyperbolic_range_eV": 0.0, "absorption_of_a_small_sphere_in_water_um2_per_um3": {"400 to 700 nm": 16, "700 to 1350 nm": 6.6}, "mean_interband_ε2_from_800_to_2500_nm": 22}, "structure": {"cell": {"a": 4.418, "c": 7.394}, "sites": [["La", "1a", 0, 0, 0], ["Sc", "1b", 0, 0, 0.5], ["Zn", "2d", "1/3", "2/3", 0.3056], ["Al", "2d", "1/3", "2/3", 0.7067]], "relaxed_in": "r²SCAN", "starting_structure": "a calculated one from the Alexandria database"}, "ground_state": {"method": "r²SCAN", "program": "dft", "energy_above_hull_meV_per_atom": 0, "magnetic_order": "ferromagnetic", "kind_of_order_is_decided_in_this_method": false}, "notes_on_the_results": {"notes": ["The free electrons' plasma energy is 3.85 eV (4.4 across c and 2.4 along c). The plasmon is given for light polarised across c, where the crystal conducts best. That polarisation's ε₁ first rises through zero at 1.36 eV, but with an ε₂ of 14 that is too damped to count as a plasmon. The lowest zero that is sharp, or has little loss, is the plasmon at 13.09 eV.", "For light polarised across c, the ε₂ of the transitions between bands is already over 1 at 0.3 eV, the lowest energy that is looked at, so no onset is given. A clear window, in which it stays under 1 just above the plasmon, is looked for only where the plasmon lies under 5 eV.", "At 633 nm, by axis, ε is 3.5 + 15i across c and −5.2 + 34i along c. Depending on the polarisation, it reflects 46% across c and 65% along c, a contrast of 19 points.", "The absorption of a small sphere of it in water has no strong, clear peak between 0.5 and 5 eV, but rises to 59 μm² per μm³ by 5 eV. The sphere's plasmon needs ε₁ near −3.5 and a small ε₂.", "From 1.87 eV to 3.10 eV, ε₁ is negative for one polarisation and positive for another, and that is the widest of several such stretches. But to count as hyperbolic it has to be larger in size than ε₂ in both, and no such range is 0.05 eV wide. Within that stretch it comes nearest at 2.84 eV, where ε is 4.1 + 15i across c and −3.1 + 9.1i along c.", "The remaining notes are on the crystal's structure and ground state.", "DFT often gives a metal weak moments that the real one lacks, so this one's may not be real."]}, "run_times": {"this_property": ["r²SCAN single point with independent-particle optics (6 atoms, 847 k-points, 54 empty bands, k·p interpolation between the k-points, spin-polarised): 12 min on 4 vCPUs (AMD EPYC)."]}}